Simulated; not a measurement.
{"formula": "Sb2O3", "space_group": "Pccn", "property": "relaxed structure and formation energy", "method": {"name": "r²SCAN", "program": "our DFT code", "known_error": "On oxides and halides in our tests, it missed measured formation enthalpies by 0.07 eV per atom and volumes by 1% on average. Its competing phases and elements may have used any of our builds. Put on one zero, their energies agreed within 0.13 meV per atom in nine of ten, but about one magnetic run in fifty ended in another state."}, "notes": ["A learned potential took the relaxation's first steps, and DFT finished it. No distortion of lower symmetry was looked for, except any that an order of spins or orbitals brings, so the crystal may be unstable against one.", "The values with spin–orbit coupling rest on a further run, with no atom moved. All the others leave it out. In our tests on six compounds, our DFT code and VASP differed by 0.01 eV per atom on average in the coupling's effect on the formation energy.", "The hull is built from a list of measured and predicted phases of these elements, in the same method. Most of those were relaxed by a learned potential and then loosely by DFT, which in a few left the potential's cell as it was.", "A label such as O1 counts that element's sites, in the structure's order.", "The formation energy is relative to rhombohedral Sb and O₂ molecules.", "The gap in r²SCAN is typically 20 to 30% too narrow, by our tests."], "values": {"formation_energy_eV_per_atom": -1.403, "energy_above_hull_meV_per_atom": 0, "cohesive_energy_eV_per_atom": 4.13, "band_gap_eV": 2.66, "gap_is_direct": true, "least_direct_gap_eV": 2.66, "density_g_per_cm3": 5.66, "volume_Å3_per_atom": 17.12, "magnetic_order": "none", "formation_energy_with_spin_orbit_eV_per_atom": -1.389, "band_gap_with_spin_orbit_eV": 2.65, "least_direct_gap_with_spin_orbit_eV": 2.65, "dimensions_of_bonding": 3, "is_polar": false, "nearest_neighbours_Å": {"Sb–O": 1.99}, "neighbours": {"Sb": "5 O (3 at 1.99 to 2.03 and 2 at 2.55 to 2.64 Å) [SbO₃ trigonal pyramid]", "O1": "4 Sb (2 at 2.03 and 2 at 2.64 Å, the nearest two 131° apart)", "O2": "3 Sb (1 at 1.99, 1 at 2.02 and 1 at 2.55 Å, the nearest two 116° apart)"}, "shortest_distances_of_other_pairs_Å": {"Sb–Sb": 3.4}, "lowest_mixture_of_other_formulas": [{"formula": "SbO2", "space_group": "C2/c", "share_of_atoms": 0.9, "formation_energy_eV_per_atom": -1.499, "structure_is_from": "the Materials Project"}, {"formula": "Sb", "share_of_atoms": 0.1}], "energy_above_that_mixture_meV_per_atom": -55}, "measured": ["Measured at an unlisted temperature: a = 4.911 Å, b = 12.464 Å and c = 5.412 Å (Svensson, Acta Crystallographica B, 1974; COD 9007587). The relaxed volume is 3.4% larger. In the measured cell, the relaxed fractional coordinates put every atom within 0.03 Å of its measured place.", "The measured enthalpy of formation is −1.469 eV per atom, at 298 K, taken here to be of the form with space group Pccn (quoted by Majzlan et al., European Journal of Mineralogy, 2021).", "The measured optical gap is 3.32 eV, taking the transition as direct, at an unstated temperature, by diffuse reflectance, on a powder, taken here to be of the form with space group Pccn (Abdellatif et al., Reaction Kinetics, Mechanisms and Catalysis, 2023).", "The measured bulk modulus is 27 ± 2 GPa, from a fitted equation of state (Sans et al., 2021).", "The measured melting point is 929 K (assessed by Kracek, U.S. Geological Survey Bulletin 1144-D, 1963).", "The measured standard entropy is 24.6 J/(K·mol of atoms), at 298 K (assessed by Robie and Hemingway, U.S. Geological Survey Bulletin 2131, 1995).", "The measured linear thermal expansion is 15.9 × 10⁻⁶/K, along a, in the linear range up to 300 K, by neutron diffraction, on a powder (Moseley et al., Crystals, 2023). In this crystal's measurements the axes have been renamed where needed, so that they should be the calculated cell's. The papers may name them otherwise.", "The measured linear thermal expansion is 12.9 × 10⁻⁶/K, along b, in the linear range up to 300 K, by neutron diffraction, on a powder (Moseley et al., Crystals, 2023). In this crystal's measurements the axes have been renamed where needed, so that they should be the calculated cell's. The papers may name them otherwise.", "The measured linear thermal expansion is 9.2 × 10⁻⁶/K, along c, in the linear range up to 300 K, by neutron diffraction, on a powder (Moseley et al., Crystals, 2023). In this crystal's measurements the axes have been renamed where needed, so that they should be the calculated cell's. The papers may name them otherwise.", "The measured highest Raman-active phonon that isn't an LO mode is 683 cm⁻¹, by Raman scattering (Sans et al., 2021).", "The measured refractive index is 2.18, for visible light polarised along a (quoted by the Handbook of Mineralogy). In this crystal's measurements the axes have been renamed where needed, so that they should be the calculated cell's. The papers may name them otherwise.", "The measured refractive index is 2.35, for visible light polarised along b (quoted by the Handbook of Mineralogy). In this crystal's measurements the axes have been renamed where needed, so that they should be the calculated cell's. The papers may name them otherwise.", "A measured enthalpy of formation is usually for about 298 K, and from the elements in their standard states. It includes zero-point motion and the heat that the compound and its elements take up from 0 K, which a calculated formation energy leaves out.", "Measured on Sb2O3 (phase not stated): cohesive energy 4.14 eV per atom (heats of formation).", "Measured: density 5.844 g/cm³ (valentinite, X-ray).", "Measured: density 5.67 g/cm³ (valentinite).", "Measured: density 5.7 g/cm³ (orthorhombic, approximate).", "Measured: formation enthalpy -708.6 kJ/mol (valentinite, 298.15 K).", "Measured: formation enthalpy -708.7 kJ/mol (298 K, assessed thermochemical value).", "Measured: formation enthalpy -165.4 kcal/mol (orthorhombic).", "Measured: optical gap 3.3 eV (orthorhombic).", "Measured: volume 16.50 Å³/atom (diffraction).", "Measured: volume 16.56 Å³/atom (diffraction)."], "structure": {"cell": {"a": 5.029, "b": 12.519, "c": 5.438}, "sites": [["Sb", "8e", 0.0465, 0.1274, 0.1786], ["O", "4c", 0.25, 0.25, 0.0247], ["O", "8e", 0.152, 0.0592, 0.8567]], "relaxed_in": "r²SCAN", "before_relaxation": {"source": "a measured one from the Crystallography Open Database", "space_group": "Pccn", "cell": {"a": 4.911, "b": 12.464, "c": 5.412}, "sites": [["Sb", "8e", 0.0415, 0.1274, 0.1784], ["O", "4c", 0.25, 0.25, 0.0229], ["O", "8e", 0.152, 0.0591, 0.8554]]}}, "notes_on_the_results": {"notes": ["Through its 5 O, Sb shares edges with 4 Sb, and corners with 4 Sb (Sb–O–Sb 123 to 131°).", "Another structure of this formula, a measured one (COD 9007609) in space group Fd-3m, made of separate Sb₄O₆ molecules, lies 2 meV per atom below the crystal, which counts as a tie, and its volume is about 5% larger.", "The relaxed crystal is itself among the listed phases, one from the Materials Project, and the Materials Project or the COD lists a sample in its space group.", "No moments survive from a start with parallel spins.", "The band gap is direct, at Γ."]}, "run_times": {"relaxation_and_ground_state": ["Our DFT code, r²SCAN single point, 2 runs (20 atoms): 8 s (18 k-points) and 70 s (32 k-points, spin-polarised) on 4 vCPUs (AMD EPYC).", "Our DFT code, r²SCAN relaxation (20 atoms, 32 k-points, 8 steps): 19 s on 4 vCPUs (Intel Xeon 6975P-C).", "Our DFT code, r²SCAN relaxation (20 atoms, 120 k-points, 2 steps): 7 s on 16 vCPUs (AMD EPYC).", "Our DFT code, r²SCAN single point with band energies (20 atoms, 36 k-points, bands at 70 k-points): 11 s on 16 vCPUs (AMD EPYC).", "Our DFT code, r²SCAN single point with band energies (20 atoms, 36 k-points, bands at 4 k-points): 10 s on 4 vCPUs (AMD EPYC).", "Our DFT code, r²SCAN+SOC single point with band energies (20 atoms, 18 k-points, bands at 12 k-points): 15 s on 16 vCPUs (AMD EPYC).", "Together these used 16 vCPU-minutes."]}}